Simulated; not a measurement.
{"formula": "AgC4N3", "space_group": "Ima2", "property": "Bader charges", "method": {"name": "r²SCAN+rVV10, with Bader's analysis of the density", "program": "our DFT code", "known_error": "In our tests on over 100 crystals, our DFT code's and VASP's mean charges of an element differed by 0.01 e in the median, and by about 0.3 e at most, in perchlorates, where our DFT code's match a calculation with all the electrons."}, "notes": ["Sites are numbered by element in the order of the structure's list, and are given only where an element's atoms differ by 0.05 e or more.", "A Bader charge is not an oxidation state: in a salt it's usually smaller, and in an alloy it also counts how the atoms share the space.", "Our own script averages the atoms' charges, and gives any maximum of the density on a bond between two like atoms of a non-metal or metalloid to those atoms.", "The remaining notes are on the crystal's structure and ground state.", "The gap in r²SCAN+rVV10 is typically 20 to 30% too narrow, by our tests."], "values": {"mean_charges_e": {"Ag": 0.75, "C": 0.81, "N": -1.33}, "charges_of_unlike_sites_e": {"C1": 0.96, "C2": 0.36, "C3": 0.96}, "mean_basin_volumes_Å3": {"Ag": 21.9, "C": 9.6, "N": 19.5}}, "structure": {"cell": {"a": 7.871, "b": 9.46, "c": 6.376}, "sites": [["Ag", "4b", 0.25, 0.1395, 0], ["C", "4b", 0.25, 0.5525, 0.0733], ["C", "4b", 0.25, 0.6247, 0.8824], ["C", "8c", 0.0955, 0.6599, 0.7889], ["N", "4b", 0.25, 0.0054, 0.7336], ["N", "8c", 0.0355, 0.1893, 0.2169]], "relaxed_in": "r²SCAN+rVV10", "starting_structure": "a measured one from the Crystallography Open Database"}, "ground_state": {"method": "r²SCAN+rVV10", "program": "our DFT code", "energy_above_hull_meV_per_atom": 525, "magnetic_order": "none"}, "run_times": {"this_property": ["Our DFT code, r²SCAN+rVV10 single point with Bader charges (16 atoms, 160 k-points): 41 s on 4 vCPUs (AMD EPYC)."]}}